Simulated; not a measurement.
{"formula": "GaAl(PO4)2", "space_group": "C2", "property": "spin–orbit splittings at the band edges", "method": {"name": "r²SCAN with spin–orbit coupling", "program": "dft", "known_error": "In our tests on 11 semiconductors with no atom heavier than tellurium, r²SCAN's split-off energies were typically 5% under the measured ones (in Carrier and Wei, arXiv:cond-mat/0403409), while its gaps are usually too narrow, and its spin splittings have had only one test against measurement (Sakano et al., arXiv:1205.3005)."}, "notes": ["The bands, and so the gap, were made self-consistent with spin–orbit coupling, with no atom moved.", "The remaining notes are on the crystal's structure and ground state.", "The gap in r²SCAN is typically 20 to 30% too narrow, by our tests."], "structure": {"cell": {"a": 7.044, "b": 7.028, "c": 6.911, "beta": 90.53}, "sites": [["Ga", "2a", 0, 0, 0], ["Al", "2b", 0, 0.6208, 0.5], ["P", "4c", 0.1871, 0.3086, 0.7498], ["O", "4c", 0.0551, 0.1387, 0.7855], ["O", "4c", 0.0682, 0.4833, 0.6981], ["O", "4c", 0.1836, 0.7655, 0.421], ["O", "4c", 0.1991, 0.8452, 0.0634]], "relaxed_in": "r²SCAN", "starting_structure": "a calculated one from the Materials Project"}, "values": {"r²SCAN_gap_without_the_coupling_eV": 5.75, "r²SCAN_gap_with_the_coupling_eV": 5.75, "valence_top_at": "Γ", "conduction_bottom_at": "Γ", "valence_spin_splitting_meV": 0, "valence_spin_splitting_coefficient_α_eV_Å": "under 0.05", "conduction_spin_splitting_meV": 0, "conduction_spin_splitting_coefficient_α_eV_Å": "under 0.05"}, "ground_state": {"method": "r²SCAN", "program": "dft", "energy_above_hull_meV_per_atom": 8, "magnetic_order": "none"}, "notes_on_the_results": {"notes": ["Without the coupling, neither edge is a threefold level that lies clear of the other bands, so no split-off energy is given.", "Spins at the valence edge: the band's two branches lie within 1 meV of each other. Near Γ they have no splitting that is linear in k, or one with a coefficient under 0.05 eV Å.", "Spins at the conduction edge: the band's two branches lie within 1 meV of each other. Near Γ they have no splitting that is linear in k, or one with a coefficient under 0.05 eV Å."]}, "run_times": {"this_property": ["r²SCAN+SOC single point with band energies (12 atoms, 64 k-points, with a search for the band edges over many further k-points): 23 s on 16 vCPUs (AMD EPYC)."]}}